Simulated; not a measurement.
{"formula": "Tl4La3PuS8", "space_group": "R-3m", "property": "Bader charges", "method": {"name": "r²SCAN+rVV10, with Bader's analysis of the density", "program": "our DFT code", "known_error": "In our tests on over 100 crystals, our DFT code's and VASP's mean charges of an element differed by 0.01 e in the median, and by about 0.3 e at most, in perchlorates, where our DFT code's match a calculation with all the electrons."}, "notes": ["A Bader charge is not an oxidation state: in a salt it's usually smaller, and in an alloy it also counts how the atoms share the space.", "Our own script averages the atoms' charges, and gives any maximum of the density on a bond between two like atoms of a non-metal or metalloid to those atoms.", "The values leave out spin–orbit coupling.", "The remaining notes are on the crystal's structure and ground state.", "A partly filled 5f shell has several states in r²SCAN, and a calculation can end in one that is up to 0.1 eV per atom above the lowest, with another gap and another ranking of the magnetic orders.", "r²SCAN puts the filled 5f levels of plutonium too high and the empty ones too low, so the real gap may be much wider than r²SCAN's.", "With spin–orbit coupling a gap in r²SCAN+rVV10 is usually too narrow, so it needn't be nearer the real one than the gap without.", "r²SCAN+rVV10 can choose the wrong magnetic order, or give one to a crystal that really has none."], "caution": "The crystal's structure or ground state is in some doubt; see the notes after the results.", "values": {"mean_charges_e": {"Tl": 0.59, "La": 1.9, "Pu": 1.83, "S": -1.24}, "mean_basin_volumes_Å3": {"Tl": 31.2, "La": 21.2, "Pu": 20.9, "S": 30.6}}, "structure": {"cell": {"a": 8.438, "c": 22.083}, "sites": [["Tl", "3a", 0, 0, 0], ["Tl", "9e", 0.5, 0, 0], ["La", "9d", 0.5, 0, 0.5], ["Pu", "3b", 0, 0, 0.5], ["S", "6c", 0, 0, 0.2365], ["S", "18h", 0.163, 0.837, 0.5686]], "relaxed_in": "r²SCAN+rVV10", "starting_structure": "a calculated one from the Alexandria database"}, "ground_state": {"method": "r²SCAN+rVV10", "program": "our DFT code", "energy_above_hull_meV_per_atom": 10, "magnetic_order": "antiferromagnetic"}, "notes_on_the_results": {"notes": ["The remaining notes are on the crystal's structure and ground state.", "The ground state's moments on plutonium are the spins alone, without the orbital moments that spin–orbit coupling brings. The real moments on plutonium, and their order, may be quite different, or they may vanish.", "The ground state's band edges weren't searched for again with spin–orbit coupling, so its gap with that may be too wide."]}, "run_times": {"this_property": ["Our DFT code, r²SCAN+rVV10 single point with Bader charges (32 atoms, 64 k-points, spin-polarised): 3.8 min on 16 vCPUs (Intel Xeon)."]}}